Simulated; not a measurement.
{"series": "The ions of WF₄₋ₙ(NH2)ₙ, in the gas", "what_changes": "the number of F ligands that NH2 replaces, n", "about": "These values are gathered from the members' own records, and the series may have further members that aren't given here. A pair of members is compared in the methods that have both. The methods disagree on it if two put it in opposite orders, each by more than any stated margin, and it's otherwise too close to tell if one is within that margin. Signs are counted likewise. A percentage is null where the mean size is within the margin. Agreement between methods doesn't show that they're right.", "quantities": [{"quantity": "the vertical ionisation energy, in eV", "methods_and_checks": ["Single points in PySCF, in a triple-zeta basis with diffuse functions (quadruple zeta for CCSD(T)), on ωB97X-D3(BJ) structures, with a shared spin–orbit shift and, unless the value is vertical, zero-point energy. A member may never have been made. The check that follows covers only the members that are marked as within it. On 24 measured vertical ionisation energies of transition metals' compounds (d⁰ and d¹⁰ halides and oxides, metallocenes and two carbonyls), ωB97M-V is off by a mean of 0.22 eV (2.3%), which passes the limit of 5% that was set beforehand, as do its trends."], "members": [{"member": "WF4", "ωB97M-V": 10.1, "PBE0-D3(BJ)": 9.85, "r²SCAN-D4": 9.6, "B2GP-PLYP-D3(BJ)": 9.9, "CCSD(T)": 10.0}, {"member": "WF3(NH2)", "note": "In the reference determinant of B2GP-PLYP-D3(BJ), WF3(NH2)⁺ at the neutral's structure is a mixture of spins (⟨S²⟩ is 1.02, against 0.75 for a pure doublet), which makes B2GP-PLYP-D3(BJ) less sure.", "ωB97M-V": 9.11, "PBE0-D3(BJ)": 8.84, "r²SCAN-D4": 8.63, "B2GP-PLYP-D3(BJ)": 9.12, "CCSD(T)": 8.98}], "agreement": {"margin": 0.05, "all methods": {"on_each_member's_sign": {"agree": 2, "disagree": 0}, "on_each_pair's_order": {"agree": 1, "disagree": 0}}, "PBE0-D3(BJ) against ωB97M-V": {"on_each_member's_sign": {"agree": 2, "disagree": 0}, "on_each_pair's_order": {"agree": 1, "disagree": 0}, "mean_difference": -0.26, "mean_absolute_difference_as_percent_of_the_mean_size": 2.7, "mean_absolute_difference_in_changes_between_members_as_percent_of_their_mean_size": 2.0}, "r²SCAN-D4 against ωB97M-V": {"on_each_member's_sign": {"agree": 2, "disagree": 0}, "on_each_pair's_order": {"agree": 1, "disagree": 0}, "mean_difference": -0.49, "mean_absolute_difference_as_percent_of_the_mean_size": 5.1, "mean_absolute_difference_in_changes_between_members_as_percent_of_their_mean_size": 2.0}, "B2GP-PLYP-D3(BJ) against ωB97M-V": {"on_each_member's_sign": {"agree": 2, "disagree": 0}, "on_each_pair's_order": {"agree": 1, "disagree": 0}, "mean_difference": -0.095, "mean_absolute_difference_as_percent_of_the_mean_size": 1.1, "mean_absolute_difference_in_changes_between_members_as_percent_of_their_mean_size": 21.2}, "CCSD(T) against ωB97M-V": {"on_each_member's_sign": {"agree": 2, "disagree": 0}, "on_each_pair's_order": {"agree": 1, "disagree": 0}, "mean_difference": -0.115, "mean_absolute_difference_as_percent_of_the_mean_size": 1.2, "mean_absolute_difference_in_changes_between_members_as_percent_of_their_mean_size": 3.0}}}, {"quantity": "the adiabatic ionisation energy, in eV", "methods_and_checks": ["Single points in PySCF, in a triple-zeta basis with diffuse functions (quadruple zeta for CCSD(T)), on ωB97X-D3(BJ) structures, with a shared spin–orbit shift and, unless the value is vertical, zero-point energy. A member may never have been made. Each ion has the lowest form that any start reached. Other isomers weren't searched for, and may lie lower. The check that follows covers only the members that are marked as within it. On 23 measured adiabatic ionisation energies of transition metals' compounds (small oxides, carbonyls, Cp compounds and three monofluorides), ωB97M-V is off by a mean of 0.22 eV (2.9%), which passes the limit of 5% that was set beforehand, as do its trends."], "members": [{"member": "WF4", "ωB97M-V": 9.06, "PBE0-D3(BJ)": 8.81, "r²SCAN-D4": 8.69, "B2GP-PLYP-D3(BJ)": 8.96, "CCSD(T)": 9.1}, {"member": "WF3(NH2)", "ωB97M-V": 7.82, "PBE0-D3(BJ)": 7.55, "r²SCAN-D4": 7.54, "B2GP-PLYP-D3(BJ)": 7.73, "CCSD(T)": 7.9}], "agreement": {"margin": 0.05, "all methods": {"on_each_member's_sign": {"agree": 2, "disagree": 0}, "on_each_pair's_order": {"agree": 1, "disagree": 0}}, "PBE0-D3(BJ) against ωB97M-V": {"on_each_member's_sign": {"agree": 2, "disagree": 0}, "on_each_pair's_order": {"agree": 1, "disagree": 0}, "mean_difference": -0.26, "mean_absolute_difference_as_percent_of_the_mean_size": 3.1, "mean_absolute_difference_in_changes_between_members_as_percent_of_their_mean_size": 1.6}, "r²SCAN-D4 against ωB97M-V": {"on_each_member's_sign": {"agree": 2, "disagree": 0}, "on_each_pair's_order": {"agree": 1, "disagree": 0}, "mean_difference": -0.325, "mean_absolute_difference_as_percent_of_the_mean_size": 3.9, "mean_absolute_difference_in_changes_between_members_as_percent_of_their_mean_size": 7.3}, "B2GP-PLYP-D3(BJ) against ωB97M-V": {"on_each_member's_sign": {"agree": 2, "disagree": 0}, "on_each_pair's_order": {"agree": 1, "disagree": 0}, "mean_difference": -0.095, "mean_absolute_difference_as_percent_of_the_mean_size": 1.1, "mean_absolute_difference_in_changes_between_members_as_percent_of_their_mean_size": 0.8}, "CCSD(T) against ωB97M-V": {"on_each_member's_sign": {"agree": 2, "disagree": 0}, "on_each_pair's_order": {"agree": 1, "disagree": 0}, "mean_difference": 0.06, "mean_absolute_difference_as_percent_of_the_mean_size": 0.7, "mean_absolute_difference_in_changes_between_members_as_percent_of_their_mean_size": 3.2}}}, {"quantity": "the adiabatic electron affinity, in eV", "methods_and_checks": ["Single points in PySCF, in a triple-zeta basis with diffuse functions (quadruple zeta for CCSD(T)), on ωB97X-D3(BJ) structures, with a shared spin–orbit shift and, unless the value is vertical, zero-point energy. A member may never have been made. Each ion has the lowest form that any start reached. Other isomers weren't searched for, and may lie lower. The check that follows covers only the members that are marked as within it. On 36 measured adiabatic electron affinities of transition metals' compounds (mostly oxides and carbonyls, with only two halides), ωB97M-V is off by a mean of 0.20 eV (9.8%), which passes the limit of 12% that was set beforehand, as do its trends."], "members": [{"member": "WF4", "ωB97M-V": 2.03, "PBE0-D3(BJ)": 1.99, "r²SCAN-D4": 1.92, "B2GP-PLYP-D3(BJ)": 1.99, "CCSD(T)": 2.05}, {"member": "WF3(NH2)", "ωB97M-V": 1.44, "PBE0-D3(BJ)": 1.37, "r²SCAN-D4": 1.24, "B2GP-PLYP-D3(BJ)": 1.35, "CCSD(T)": 1.41}], "agreement": {"margin": 0.05, "all methods": {"on_each_member's_sign": {"agree": 2, "disagree": 0}, "on_each_pair's_order": {"agree": 1, "disagree": 0}}, "PBE0-D3(BJ) against ωB97M-V": {"on_each_member's_sign": {"agree": 2, "disagree": 0}, "on_each_pair's_order": {"agree": 1, "disagree": 0}, "mean_difference": -0.055, "mean_absolute_difference_as_percent_of_the_mean_size": 3.2, "mean_absolute_difference_in_changes_between_members_as_percent_of_their_mean_size": 5.1}, "r²SCAN-D4 against ωB97M-V": {"on_each_member's_sign": {"agree": 2, "disagree": 0}, "on_each_pair's_order": {"agree": 1, "disagree": 0}, "mean_difference": -0.155, "mean_absolute_difference_as_percent_of_the_mean_size": 8.9, "mean_absolute_difference_in_changes_between_members_as_percent_of_their_mean_size": 15.3}, "B2GP-PLYP-D3(BJ) against ωB97M-V": {"on_each_member's_sign": {"agree": 2, "disagree": 0}, "on_each_pair's_order": {"agree": 1, "disagree": 0}, "mean_difference": -0.065, "mean_absolute_difference_as_percent_of_the_mean_size": 3.7, "mean_absolute_difference_in_changes_between_members_as_percent_of_their_mean_size": 8.5}, "CCSD(T) against ωB97M-V": {"on_each_member's_sign": {"agree": 2, "disagree": 0}, "on_each_pair's_order": {"agree": 1, "disagree": 0}, "mean_difference": -0.005, "mean_absolute_difference_as_percent_of_the_mean_size": 1.4, "mean_absolute_difference_in_changes_between_members_as_percent_of_their_mean_size": 8.5}}}, {"quantity": "the peak of the total cross section for ionisation by electrons, in Å²", "methods_and_checks": ["The binary-encounter-Bethe (BEB) model, on PySCF's Hartree–Fock orbitals with its threshold moved to DFT's ionisation energy, or on G₀W₀'s levels from ωB97X-D3(BJ). Both have core potentials beyond Ne. On 1 measured peak cross section of a transition metal's compound, BEB on Hartree–Fock's levels is off by 0.30 Å² (2.0%), but that is too few to judge."], "members": [{"member": "WF4", "BEB on Hartree–Fock's levels": 7.43, "BEB on G₀W₀'s levels": 9.02}, {"member": "WF3(NH2)", "BEB on Hartree–Fock's levels": 9.17, "BEB on G₀W₀'s levels": 10.9}], "agreement": {"BEB on G₀W₀'s levels against BEB on Hartree–Fock's levels": {"on_each_member's_sign": {"agree": 2, "disagree": 0}, "on_each_pair's_order": {"agree": 1, "disagree": 0}, "mean_difference": 1.66, "mean_absolute_difference_as_percent_of_the_mean_size": 20.0, "mean_absolute_difference_in_changes_between_members_as_percent_of_their_mean_size": 8.0}}}, {"quantity": "the mean static electronic polarisability, in Å³", "methods_and_checks": ["ωB97M-V without its VV10 term, in PySCF, with all electrons in x2c-TZVPPall and diffuse functions. The polarisability is the electronic part alone, from the dipole in small static fields. The check that follows covers only the members that are marked as within it. On 16 measured polarisabilities (of hydrides, halides, three metallocenes and OsO4), ωB97M-V is off by a mean of 0.31 Å³ (3.6%), which passes the limit of 6% that was set beforehand, as do its trends."], "members": [{"member": "WF4", "ωB97M-V": 6.34}, {"member": "WF3(NH2)", "ωB97M-V": 8.08}]}]}